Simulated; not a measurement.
{"conductor": "NiAl (CsCl type)", "space_group": "Pm-3m (221)", "shape": "a free-standing (100) film with both faces ending in Al", "atoms_in_the_bare_cut's_repeat": "Al3Ni2", "cover_on_the_upper_face": "O", "nominal_thickness_nm_at_r²SCAN's_lattice": 0.72, "series": ["The (100) films of NiAl (CsCl type) with both faces ending in Al, with O on the upper face", "Covers on the 0.72 nm (100) film of NiAl (CsCl type) with both faces ending in Al"], "about": "The ballistic conductance counts the channels that are open along the current, with the atoms at rest. It's the most that this perfect periodic structure could pass, with ideal contacts, and isn't a resistivity: a real line conducts far less once it's longer than a mean free path, and roughness can scatter its surface's states most.", "method": "Plane-wave PAW DFT in VASP, in r²SCAN, PBEsol and RPBE, at 450 eV, with the datasets O, Al and Ni, about 13 Å of vacuum and no dipole correction. The structure is r²SCAN's, and in PBEsol and RPBE it's scaled evenly to that method's own bulk volume, without being relaxed again. The self-consistent run, which gives the work function, has a Gaussian smearing of 0.06 eV, and k-points that span 60 Å or more. In its fixed potential we took the bands and their slopes at 1308 k-points in r²SCAN, on a mesh that is 3 times as fine near the Fermi level. Our own script then continued each level linearly across its cell of that mesh, found the chemical potential at 300 K, and averaged the number of open channels over the electrons' energies. The bulk's values are calculated likewise, along the same direction. The nominal thickness is that of a layer that holds the conductor's atoms at the bulk's mean volume for an atom. The adsorption energy is over the bare film and half of a molecule of O2, at 0 K and with no zero-point energy, so a negative one binds. 1 fΩ m² is 10⁻¹⁵ Ω m², and one quantum is 77.5 µS.", "structure_found_by": "It's a flat cut through the crystal. It keeps r²SCAN's bulk lattice along its plane, in the shortest repeat. PBEsol relaxed all its atoms, both as cut and from a shaken start with no symmetry. The shaken one ended no lower, to within 4 meV, so r²SCAN then relaxed the other. Longer repeats and other packings weren't searched, so it needn't be the lowest form, and a real film might reconstruct or break up. One O atom in each 2 of those repeats was then set on the upper face at 6 places in turn, and the whole film was shaken and relaxed in PBEsol. Those ended up to 0.01 eV apart, and r²SCAN relaxed the lowest, in any symmetry that it nearly had and that cost it no energy. Other coverages, other orders and starts beneath the face weren't tried. The cover has one atom in every 2 repeats of the bare film, or 6.1 per nm². It's perfectly ordered, so it changes the bands but scatters nothing. Its atoms lie 4.0 Å apart, in rows that are 4.0 Å apart and run at 45° to [010] and 0° to [011]. r²SCAN's relaxation has 0.1 eV of smearing, and k-points that span 40 Å or more. With those it also tried a start with parallel moments and one with mixed signs. No moment of 0.1 μB stayed that lowers the cell by 3 meV, so the final runs start with no spin. r²SCAN was also searched again with its final run's settings, from parallel and mixed moments, and the lowest settled state is taken if it's over 3 meV lower, in that method alone and with no further relaxation. The bare film, with which it's compared, is magnetic in r²SCAN.", "tests": "Our sums gave free electrons' exact conductance within 1% in one, two and three dimensions, but they can miscount at a node or a small gap, usually upwards, unless the mesh there is very fine. Several metals' bulk conductances are within about 1% of those that a second code, our DFT code, gave by another method, and CoSi's and CuAl2's within 3%. A finer mesh moved most tested bulks' by at most about 1%. In seven films, of Cu, Ru, Mo, NiAl, MoP, CoSi and NbAs, a cutoff of 600 eV, 5 Å more vacuum, denser k-points or a finer mesh for the bands moved r²SCAN's conductance by at most 1.1%, its excess energy by 0.4% and its work function by 0.03 eV (0.7%). ", "lab_check": "The conductance hasn't been checked against measurements. The work functions missed our check, on 24 clean faces of ten elements, in films of 1.5 nm or more, against Derry, Kern and Worth's recommended values (as arXiv:1902.07811 quotes them). On average r²SCAN's were 0.28 eV (5.9%) off, PBEsol's 0.20 eV (4.2%) and RPBE's 0.41 eV (8.7%), mostly too low, where our mark was 5%. Their changes between faces were 38 to 43% off, against a mark of 35%, though about 89% had the right sign.", "doubts": ["Some of these results are doubtful; see the notes after them."], "results": {"r²SCAN": {"ballistic_conductance_along": {"[010]": {"in_quanta_of_2e2_over_h_per_nm_of_width": 7.63, "per_area_of_the_cross_section_per_fOhm_m2": 0.827, "the_bulk's_per_fOhm_m2": 0.988, "over_the_bulk's": 0.837, "over_the_bare_film's": 0.736, "quanta_with_the_chemical_potential_shifted_by_eV": {"-0.2": 7.33, "-0.1": 7.23, "+0.1": 8.22, "+0.2": 8.22}, "conductivity_over_the_bulk's_if_all_states_had_one_lifetime": 0.586}, "[011]": {"in_quanta_of_2e2_over_h_per_nm_of_width": 8.12, "per_area_of_the_cross_section_per_fOhm_m2": 0.879, "the_bulk's_per_fOhm_m2": 1.03, "over_the_bulk's": 0.855, "over_the_bare_film's": 0.77, "quanta_with_the_chemical_potential_shifted_by_eV": {"-0.2": 7.43, "-0.1": 7.65, "+0.1": 8.65, "+0.2": 8.72}, "conductivity_over_the_bulk's_if_all_states_had_one_lifetime": 0.641}}, "density_of_states_at_the_chemical_potential_per_eV_and_atom_of_the_conductor": 0.516, "the_bulk's_density_of_states": 0.391, "mean_of_the_two_faces'_work_functions_eV": 4.7, "adsorption_energy_eV_per_atom": -3.98}, "PBEsol": {"lengths_scaled_by": 1.0003, "ballistic_conductance_along": {"[010]": {"in_quanta_of_2e2_over_h_per_nm_of_width": 7.94, "per_area_of_the_cross_section_per_fOhm_m2": 0.86, "the_bulk's_per_fOhm_m2": 0.995, "over_the_bulk's": 0.864, "over_the_bare_film's": 0.685, "quanta_with_the_chemical_potential_shifted_by_eV": {"-0.2": 7.68, "-0.1": 7.23, "+0.1": 8.6, "+0.2": 8.49}, "conductivity_over_the_bulk's_if_all_states_had_one_lifetime": 0.594}, "[011]": {"in_quanta_of_2e2_over_h_per_nm_of_width": 8.51, "per_area_of_the_cross_section_per_fOhm_m2": 0.922, "the_bulk's_per_fOhm_m2": 1.03, "over_the_bulk's": 0.894, "over_the_bare_film's": 0.714, "quanta_with_the_chemical_potential_shifted_by_eV": {"-0.2": 7.71, "-0.1": 7.67, "+0.1": 9.12, "+0.2": 9.0}, "conductivity_over_the_bulk's_if_all_states_had_one_lifetime": 0.659}}, "density_of_states_at_the_chemical_potential_per_eV_and_atom_of_the_conductor": 0.589, "the_bulk's_density_of_states": 0.401, "mean_of_the_two_faces'_work_functions_eV": 4.7, "adsorption_energy_eV_per_atom": -3.84}, "RPBE": {"lengths_scaled_by": 1.0186, "ballistic_conductance_along": {"[010]": {"in_quanta_of_2e2_over_h_per_nm_of_width": 8.03, "per_area_of_the_cross_section_per_fOhm_m2": 0.854, "the_bulk's_per_fOhm_m2": 0.966, "over_the_bulk's": 0.884, "over_the_bare_film's": 0.682, "quanta_with_the_chemical_potential_shifted_by_eV": {"-0.2": 7.57, "-0.1": 7.07, "+0.1": 8.77, "+0.2": 8.55}, "conductivity_over_the_bulk's_if_all_states_had_one_lifetime": 0.603}, "[011]": {"in_quanta_of_2e2_over_h_per_nm_of_width": 8.59, "per_area_of_the_cross_section_per_fOhm_m2": 0.913, "the_bulk's_per_fOhm_m2": 0.997, "over_the_bulk's": 0.916, "over_the_bare_film's": 0.713, "quanta_with_the_chemical_potential_shifted_by_eV": {"-0.2": 7.6, "-0.1": 7.5, "+0.1": 9.27, "+0.2": 9.07}, "conductivity_over_the_bulk's_if_all_states_had_one_lifetime": 0.678}}, "density_of_states_at_the_chemical_potential_per_eV_and_atom_of_the_conductor": 0.627, "the_bulk's_density_of_states": 0.425, "mean_of_the_two_faces'_work_functions_eV": 4.59, "adsorption_energy_eV_per_atom": -3.56}}, "agreement_on_the_conductance_per_area": {"[010]": {"range_across_methods_as_percent_of_their_mean": 4, "it_is": "below the bulk's in every method"}, "[011]": {"range_across_methods_as_percent_of_their_mean": 5, "it_is": "below the bulk's in every method"}}, "inside_the_film": {"about": "In r²SCAN. The shares of the conductance along [010] weigh each state by its projections on the atoms' spheres, which favour d orbitals.", "layers": 5, "spacings_of_the_top_layers_in_the_bulk_and_here_A": [[1.431, 1.433], [1.431, 1.444], [1.431, 1.486]], "the_cover": {"atoms_per_nm2": 6.1, "height_over_the_conductor's_highest_atom_A": 1.16, "bonds_within_1.25_times_its_shortest_A": {"Al": [1.76, 1.76]}, "percent_of_the_conductance": 4.8}, "percent_of_the_conductance_by_layer_from_the_top": [["Al2", 4.3], ["Ni2", 38.4], ["Al2", 3.5], ["Ni2", 41.9], ["Al2", 7.1]]}, "structure_in_r²SCAN": {"repeat_A": [[2.8616, 2.8616, 0.0], [-2.8616, 2.8616, 0.0]], "currents'_directions": {"[010]": [1.0, 0.0, 0.0], "[011]": [0.707, 0.707, 0.0]}, "atoms_A": [["Al", 1.414, 1.328, 7.45], ["Ni", 2.866, 2.731, 8.777], ["Al", 1.39, 1.329, 10.263], ["Ni", 2.866, 2.656, 11.698], ["Al", 1.333, 1.327, 13.14], ["Al", 1.456, 4.189, 7.45], ["Ni", 2.866, 5.649, 8.777], ["Al", 1.48, 4.19, 10.263], ["Ni", 2.866, 5.728, 11.716], ["Al", 1.537, 4.189, 13.14], ["O", 0.004, 1.29, 14.296]]}, "notes_on_the_results": {"doubts": ["Of the bare film. It has moments in r²SCAN, unlike the bulk in these runs. r²SCAN tends to overestimate a metal's moments, so they may be too large or spurious.", "Of the bare film. Only r²SCAN's values are of a state with spin, as the other methods' final runs have none, which is part of their spread.", "Of the bare film. ", "Of the bare film. In r²SCAN its moments gain under 5 meV, and weren't checked on denser k-points, so the state with no spin may be as low.", "Of the bare film. In r²SCAN two starts ended in different states of the spins. "]}, "run_times": ["r²SCAN relaxation of a bulk crystal, in VASP, 4 runs (1 to 2 atoms): 11 to 28 s each on 16 vCPUs (AMD EPYC).", "r²SCAN bands of a bulk crystal, in VASP (2 atoms): 209 s on 16 vCPUs (AMD EPYC).", "PBEsol relaxation of a bulk crystal, in VASP, 4 runs (1 to 2 atoms): 6 to 8 s each on 16 vCPUs (AMD EPYC).", "PBEsol bands of a bulk crystal, in VASP (2 atoms): 84 s on 16 vCPUs (AMD EPYC).", "RPBE relaxation of a bulk crystal, in VASP, 4 runs (1 to 2 atoms): 6 to 10 s each on 16 vCPUs (AMD EPYC).", "RPBE bands of a bulk crystal, in VASP (2 atoms): 85 s on 16 vCPUs (AMD EPYC).", "PBEsol relaxation of a film, in VASP, 9 runs (5 to 11 atoms): 28 to 1,263 s each on 16 vCPUs (AMD EPYC, Intel Xeon).", "r²SCAN relaxation of a film, in VASP, 2 runs (5 to 11 atoms): 66 to 1,080 s each on 16 vCPUs (AMD EPYC).", "r²SCAN single point of a film, in VASP, 11 runs (5 to 11 atoms): 75 to 1,319 s each on 16 vCPUs (AMD EPYC).", "r²SCAN bands of a film, in VASP, 3 runs (5 to 11 atoms): 897 to 5,518 s each on 16 vCPUs (AMD EPYC, Intel Xeon).", "r²SCAN single point of a bulk crystal, in VASP, 2 runs (1 to 2 atoms): 20 to 59 s each on 16 vCPUs (AMD EPYC).", "PBEsol bands of a film, in VASP, 2 runs (5 to 11 atoms): 437 to 2,359 s each on 16 vCPUs (AMD EPYC).", "PBEsol single point of a bulk crystal, in VASP, 2 runs (1 to 2 atoms): 5 to 14 s each on 16 vCPUs (AMD EPYC).", "RPBE bands of a film, in VASP, 2 runs (5 to 11 atoms): 457 to 2,159 s each on 16 vCPUs (AMD EPYC).", "RPBE single point of a bulk crystal, in VASP, 2 runs (1 to 2 atoms): 26 to 37 s each on 16 vCPUs (AMD EPYC).", "r²SCAN relaxation of a molecule, in VASP, 2 runs (2 atoms): 24 to 63 s each on 16 vCPUs (AMD EPYC).", "r²SCAN single point of a molecule, in VASP (2 atoms): 34 s on 16 vCPUs (AMD EPYC).", "PBEsol single point of a film, in VASP (5 atoms): 43 s on 16 vCPUs (Intel Xeon).", "PBEsol relaxation of a molecule, in VASP, 2 runs (2 atoms): 14 to 30 s each on 16 vCPUs (AMD EPYC).", "PBEsol single point of a molecule, in VASP (2 atoms): 14 s on 16 vCPUs (AMD EPYC).", "RPBE single point of a film, in VASP (5 atoms): 50 s on 16 vCPUs (AMD EPYC).", "RPBE relaxation of a molecule, in VASP, 2 runs (2 atoms): 17 to 28 s each on 16 vCPUs (AMD EPYC).", "RPBE single point of a molecule, in VASP (2 atoms): 13 s on 16 vCPUs (AMD EPYC)."]}